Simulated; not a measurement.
{"formula": "Dy(OH)3", "space_group": "P6_3/m", "property": "effective masses", "method": {"name": "r²SCAN without spin–orbit coupling or phonons, as the bare bands' conductivity masses, averaged over each edge's carriers at 300 K", "program": "Our DFT code and BoltzTraP2 26.3.1", "known_error": "We have no test with 4f electrons in the core, and in our tests against HSE06 with spin–orbit coupling, r²SCAN's mean masses were 8% off for the electrons of 12 semiconductors and 13% off for the holes of nine, which were mostly too light."}, "notes": ["A carrier's mass is the harmonic mean over directions.", "The distance to the next band is the least at one k-point, among the states within 0.1 eV of the edge.", "Real 4f levels, which are left out, can lie within the gap, and then take the place of a band edge.", "The remaining notes are on the crystal's structure and ground state.", "Dy is calculated as trivalent, with its 4f electrons held in the core, so their moment and levels are left out. Its PAW file is pslibrary's, regenerated with an added f projector that was set by agreement with VASP.", "The gap in r²SCAN is usually too narrow, but the 4f levels that are left out, above all Pr's and Tb's, can really lie inside a wide gap, and make the real one narrower still."], "caution": "The crystal's structure or ground state is in some doubt; see the notes after the results.", "structure": {"cell": {"a": 6.253, "c": 3.527}, "sites": [["Dy", "2c", "1/3", "2/3", 0.25], ["O", "6h", 0.3955, 0.0837, 0.25], ["H", "6h", 0.2762, 0.1381, 0.25]], "relaxed_in": "r²SCAN", "starting_structure": "a measured one from the Crystallography Open Database"}, "values": {"electron_mass_mₑ": 0.59, "electron_masses_by_direction_mₑ": {"in the ab plane": 0.61, "along c": 0.55}, "electron_density_of_states_mass_mₑ": 0.58, "effective_density_of_conduction_states_at_300_K_per_cm3": 1.1e+19, "conduction_bottom_at": "Γ", "distance_to_the_next_conduction_band_eV": 1.84, "hole_mass_mₑ": 1.3, "hole_masses_by_direction_mₑ": {"in the ab plane": 2.3, "along c": 0.66}, "hole_density_of_states_mass_mₑ": 1.4, "effective_density_of_valence_states_at_300_K_per_cm3": 4.2e+19, "valence_top_at": "Γ", "distance_to_the_next_valence_band_eV": 0.67}, "ground_state": {"method": "r²SCAN", "program": "our DFT code", "energy_above_hull_meV_per_atom": 0, "magnetic_order_without_4f_moments": "none"}, "notes_on_the_results": {"notes": ["The remaining notes are on the crystal's structure and ground state.", "Learned potentials relaxed some other structures of this formula and put them higher, and DFT didn't calculate them, so one may still be lower."]}, "run_times": {"this_property": ["Our DFT code, r²SCAN single point with band energies, 3 runs (14 atoms, 112 k-points): from 7 s (bands at 63 k-points) to 8 s (bands at 56 k-points) on 4 vCPUs (AMD EPYC), summing to 23 s.", "Our DFT code, r²SCAN single point with band energies, 2 runs (14 atoms, 112 k-points, bands at 320 k-points): 6 to 7 s each on 16 vCPUs (AMD EPYC).", "BoltzTraP2, band interpolation and Boltzmann transport (14 atoms, 2 bands, 194 irreducible k-points): 4 s on 4 vCPUs (Intel Xeon).", "Together these used 5.3 vCPU-minutes."]}}